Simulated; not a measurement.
{"formula": "CsTlPuCl6", "space_group": "Cc", "property": "Bader charges", "method": {"name": "r²SCAN+U (U = 1 eV on Pu), with Bader's analysis of the density", "program": "our DFT code", "known_error": "In our tests on over 100 crystals, our DFT code's and VASP's mean charges of an element differed by 0.01 e in the median, and by about 0.3 e at most, in perchlorates, where our DFT code's match a calculation with all the electrons."}, "notes": ["A Bader charge is not an oxidation state: in a salt it's usually smaller, and in an alloy it also counts how the atoms share the space.", "Our own script averages the atoms' charges, and gives any maximum of the density on a bond between two like atoms of a non-metal or metalloid to those atoms.", "The values leave out spin–orbit coupling.", "The remaining notes are on the crystal's structure and ground state.", "An order of f orbitals can distort a crystal far more here than it really does.", "r²SCAN+U can choose the wrong magnetic order, or give one to a crystal that really has none."], "caution": "The crystal's structure or ground state is in some doubt; see the notes after the results.", "structure": {"cell": {"a": 7.48, "b": 12.959, "c": 12.055, "beta": 91.18}, "sites": [["Cs", "4a", 0, 0.1657, 0], ["Tl", "4a", 0.0244, 0.4969, 0.2167], ["Pu", "4a", 0.0009, 0.1673, 0.6237], ["Cl", "4a", 0.0162, 0.0039, 0.7481], ["Cl", "4a", 0.231, 0.2642, 0.749], ["Cl", "4a", 0.2368, 0.2722, 0.2458], ["Cl", "4a", 0.2517, 0.4278, 0.0072], ["Cl", "4a", 0.2654, 0.0941, 0.5105], ["Cl", "4a", 0.4864, 0.1626, 0.0079]], "relaxed_in": "r²SCAN+U (U = 1 eV on Pu)", "starting_structure": "a calculated one from the Alexandria database"}, "values": {"mean_charges_e": {"Cs": 0.89, "Tl": 0.81, "Pu": 2.27, "Cl": -0.66}, "mean_basin_volumes_Å3": {"Cs": 37.7, "Tl": 35.4, "Pu": 17.8, "Cl": 33.3}}, "ground_state": {"method": "r²SCAN+U", "program": "our DFT code", "energy_above_hull_meV_per_atom": 9, "magnetic_order": "ferromagnetic", "kind_of_order_is_decided_in_this_method": false}, "notes_on_the_results": {"notes": ["The remaining notes are on the crystal's structure and ground state.", "The crystal's relaxation moved far from the starting structure.", "The crystal's relaxation began in space group P-31c with 18 atoms in the primitive cell, and didn't keep that symmetry.", "The ground state's moments on plutonium are the spins alone, without the orbital moments that spin–orbit coupling brings. The real moments on plutonium, and their order, may be quite different, or they may vanish.", "The magnetic order is undecided, since the lowest states are too close to rank with confidence. The spins lie 7.3 Å or more apart and hardly couple, so they would be paramagnetic at all but the lowest temperatures."]}, "run_times": {"this_property": ["Our DFT code, r²SCAN+U single point with Bader charges (18 atoms, 75 k-points, spin-polarised): 2.3 min on 16 vCPUs (Intel Xeon)."]}}